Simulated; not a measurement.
{"formula": "CsH2BrF8", "space_group": "C2/m", "property": "spin–orbit splittings at the band edges", "method": {"name": "r²SCAN with spin–orbit coupling", "program": "dft", "known_error": "In our tests on 11 semiconductors with no atom heavier than tellurium, r²SCAN's split-off energies were typically 5% under the measured ones (in Carrier and Wei, arXiv:cond-mat/0403409), while its gaps are usually too narrow, and its spin splittings have had only one test against measurement (Sakano et al., arXiv:1205.3005)."}, "notes": ["The bands, and so the gap, were made self-consistent with spin–orbit coupling, with no atom moved.", "The crystal has an inversion, which with time reversal keeps every level twofold, so no band's spins are split.", "Coordinates of k are in the reciprocal axes of the conventional cell.", "The remaining notes are on the crystal's structure and ground state.", "The gap of a halide in r²SCAN is typically 25 to 35% too narrow, by our tests."], "structure": {"cell": {"a": 8.936, "b": 5.573, "c": 8.315, "beta": 103.93}, "sites": [["Cs", "2a", 0, 0, 0], ["H", "4i", 0.2964, 0, 0.7515], ["Br", "2c", 0, 0, 0.5], ["F", "4i", 0.2194, 0, 0.5547], ["F", "4i", 0.3219, 0, 0.8694], ["F", "8j", 0.0043, 0.2337, 0.6626]], "relaxed_in": "r²SCAN", "starting_structure": "a calculated one from the Alexandria database"}, "values": {"r²SCAN_gap_without_the_coupling_eV": 4.02, "r²SCAN_gap_with_the_coupling_eV": 3.93, "valence_top_at": "near k = (0.04, 0.54, −0.5)", "conduction_bottom_at": "zone-boundary point k = (0, 0, 0.5)", "valence_spin_splitting_meV": 0, "valence_spin_splitting_coefficient_α_eV_Å": 0, "conduction_spin_splitting_meV": 0, "conduction_spin_splitting_coefficient_α_eV_Å": 0}, "ground_state": {"method": "r²SCAN", "program": "dft", "energy_above_hull_meV_per_atom": 32, "magnetic_order": "none"}, "notes_on_the_results": {"notes": ["Without the coupling, the conduction edge at Γ has three levels within 573 meV. With it, the second pair of levels there lies 595 meV higher than the first, and the third 800 meV higher. The closest fit to one threefold level has a split-off energy of 444 meV. That doesn't count as a value, since levels so far apart may be unrelated, and fit by chance.", "Without the coupling, the valence edge isn't a threefold level that lies clear of the other bands, so it gets no split-off energy."]}, "run_times": {"this_property": ["r²SCAN+SOC single point with band energies (12 atoms, 48 k-points, with a search for the band edges over many further k-points): 10 s on 16 vCPUs (Intel Xeon)."]}}